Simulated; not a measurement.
{"formula": "PtTeS", "space_group": "P3m1", "property": "Bader charges", "method": {"name": "r²SCAN+rVV10, with Bader's analysis of the density", "program": "our DFT code", "known_error": "In our tests on over 100 crystals, our DFT code's and VASP's mean charges of an element differed by 0.01 e in the median, and by about 0.3 e at most, in perchlorates, where our DFT code's match a calculation with all the electrons."}, "notes": ["A Bader charge is not an oxidation state: in a salt it's usually smaller, and in an alloy it also counts how the atoms share the space.", "Our own script averages the atoms' charges, and gives any maximum of the density on a bond between two like atoms of a non-metal or metalloid to those atoms.", "Electrons between the atoms, as in an electride, count as an atom's unless the density has a maximum there.", "The values leave out spin–orbit coupling."], "structure": {"cell": {"a": 3.827, "c": 4.959}, "sites": [["Pt", "1a", 0, 0, 0], ["Te", "1b", "1/3", "2/3", 0.2857], ["S", "1c", "2/3", "1/3", 0.7638]], "relaxed_in": "r²SCAN+rVV10", "starting_structure": "a calculated one from the Alexandria database"}, "values": {"mean_charges_e": {"Pt": -0.06, "Te": 0.53, "S": -0.47}, "mean_basin_volumes_Å3": {"Pt": 18.9, "Te": 24.0, "S": 20.0}}, "ground_state": {"method": "r²SCAN+rVV10", "program": "our DFT code", "energy_above_hull_meV_per_atom": 54, "magnetic_order": "none"}, "run_times": {"this_property": ["Our DFT code, r²SCAN+rVV10 single point with Bader charges (3 atoms, 3,888 k-points): 26 s on 4 vCPUs (AMD EPYC)."]}}